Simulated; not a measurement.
{"formula": "Sr3CrN3", "space_group": "P6_3/m", "property": "band gap", "method": {"name": "HSE06, without phonons or spin–orbit coupling", "program": "dft", "known_error": "In our tests HSE06 closed several narrow gaps, of up to 0.3 eV, and an optical one of 0.75 eV. A zero can also be false where the real crystal has a lower symmetry."}, "notes": ["The calculation keeps the crystal's symmetry, so it could miss a gap that needs orbitals or charges to order, or atoms to pair."], "caution": "The crystal's structure or ground state is in some doubt; see the notes after the results.", "structure": {"cell": {"a": 7.787, "c": 5.211}, "sites": [["Sr", "6h", 0.357, 0.0833, 0.25], ["Cr", "2c", "1/3", "2/3", 0.25], ["N", "6h", 0.1224, 0.6839, 0.25]], "relaxed_in": "r²SCAN", "starting_structure": "a calculated one from the Materials Project"}, "values": {"band_gap_eV": 0.0}, "ground_state": {"method": "r²SCAN", "program": "dft", "energy_above_hull_meV_per_atom": 0, "band_gap_eV": 0.0, "magnetic_order": "none"}, "notes_on_the_results": {"notes": ["The valence and conduction bands overlap, by at least 0.45 eV.", "The remaining notes are on the crystal's structure and ground state.", "The ground state's bands, in r²SCAN, touch or overlap only slightly, and that functional can close a real gap."]}, "run_times": {"this_property": ["HSE06 single point with band energies (14 atoms, 80 k-points, bands at 6 k-points): 5.9 min on 16 vCPUs (Intel Xeon).", "HSE06 single point (14 atoms, 80 k-points): 55 s on 16 vCPUs (AMD EPYC).", "Together these used 1.8 vCPU-hours."]}}